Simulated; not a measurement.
{"formula": "LiCa3RuO6", "space_group": "R-3c", "property": "magnetic ground state among collinear orders", "method": {"name": "r²SCAN", "program": "dft", "known_error": "On insulators without a U in our tests, it told rightly whether a magnet has a net moment or is an antiferromagnet in 124 of 135, missed measured ordered moments by 0.4 μB on average, and gave an order to 9 of 22 that really have none. Its competing phases and elements may have used one too. Put on one zero, their energies agreed within 0.13 meV per atom in nine of ten, but about one magnetic run in fifty ended in another state."}, "notes": ["The moments are spins alone, and a site's is that within a sphere whose radius is about 0.4 of its atom's shortest bond. That holds only a third to three quarters of a 4d or 5d ion's spin."], "caution": "Some of these results are doubtful; see the notes after them.", "values": {"magnetic_order": "antiferromagnetic", "kind_of_order_is_decided_in_this_method": true, "net_moment_μB_per_formula_unit": 0.0, "site_moments_μB": {"Ru": [1.54, -1.54], "O": [0.11, -0.11]}, "list_of_orders": [{"order": "the ground state's order (spins opposed in all of the Ru–Ru pairs at 5.35 Å, all at 5.61 Å and none at 6.41 Å)", "energy_meV_per_magnetic_atom": -38}, {"order": "spins opposed in all of the Ru–Ru pairs at 5.35 Å, 1/3 at 5.61 Å and 2/3 at 6.41 Å", "energy_meV_per_magnetic_atom": -25}, {"order": "spins opposed in half of the Ru–Ru pairs at 5.35 Å, half at 5.61 Å and all at 6.41 Å", "energy_meV_per_magnetic_atom": -21}, {"order": "spins opposed in half of the Ru–Ru pairs at 5.35 Å, half at 5.61 Å and 1/3 at 6.41 Å", "energy_meV_per_magnetic_atom": -20}, {"order": "parallel spins", "energy_meV_per_magnetic_atom": 0}]}, "structure": {"cell": {"a": 9.213, "c": 10.705}, "sites": [["Li", "6a", 0, 0, 0.25], ["Ca", "18e", 0.3567, 0, 0.25], ["Ru", "6b", 0, 0, 0], ["O", "36f", 0.0281, 0.1842, 0.3939]], "relaxed_in": "r²SCAN", "starting_structure": "a calculated one from the Materials Project"}, "ground_state": {"method": "r²SCAN", "program": "dft", "energy_above_hull_meV_per_atom": 0}, "notes_on_the_results": {"notes": ["By their coarse meshes of k-points, the list's energies can be several meV off.", "Spins are opposed in all of the Ru–Ru pairs at 5.35 Å and in all at 5.61 Å. The spins form alternating (101) layers, 3.2 Å apart.", "This is the lowest state found from seven collinear starts. The list's distances and energies, per Ru, are from rougher runs with fewer k-points, on the structure relaxed from parallel spins. With the full k-points, and relaxed only where that promised a gain, this state lies 38 meV per Ru below parallel spins. Relaxing this order promised next to no gain, so its structure is the one to which the parallel start relaxed. The list leaves out further states, from −14.9 up.", "Without a U, the gap in r²SCAN of a compound with moments on an open d shell can be several times too narrow.", "The ground state leaves out spin–orbit coupling, which is strong on Ru, and can change or remove the moments, and with them the order and any gap."]}}